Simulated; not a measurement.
{"title": "A matched pair for the selective deposition of Mo: Mo(CO)₆, with BuCCH as the inhibitor, on Mo(110) and on SiO₂", "precursor": "Mo(CO)₆ [hexacarbonylmolybdenum]", "inhibitor": "BuCCH [1-hexyne]", "co-reactant": "H₂ [hydrogen]", "series": ["Selective deposition: Mo(CO)₆ [hexacarbonylmolybdenum], after each inhibitor, on two surfaces. The first is bare Mo(110), and the second is amorphous SiO₂ with 4.1 OH per nm²"], "method": "Plane-wave PAW DFT, on periodic slabs. Learned potentials quenched any glass and proposed the poses and paths, and r²SCAN+rVV10 refined the lowest, so it gives the structures, bond lengths and charges. The other functionals' energies are single points on those structures, with hybrids only where the slab has a gap. A lower pose or path may exist, and only a few sorts of first reaction were searched. On a layer those were up to three sorts at what is left of the surface, and one attack on the inhibitor.", "known_errors": "Such calculations failed our test of whether they predict a measured selectivity. A kinetic rule, which we fixed beforehand, turned their energies into a call of growth on one surface, on the other, or with no selectivity. It was right for 22 of 50 published cases (44%), where always saying “no selectivity” is right for 25. Of the 25 selective cases it got 6 and had 3 backwards, and it called 9 of the other 25 selective. Where all the functionals agreed it was right for 19 of 38. On 24 further cases it got 11, as does that same guess. This tests the slabs, the energies and that rule together, and says nothing of any one energy's accuracy. The simpler comparisons of rates that are given here weren't tested themselves, and neither they nor the methods' agreement should be read as a forecast of whether or where a film grows. Each surface is one small, ideal patch, which is taken to stay as it is. A rate is that of the most reactive site that was found, however scarce, so a face with few such sites can seem as reactive as one with many. Steps, grain boundaries, dirt, later reactions, the precursor's decomposition in the gas and the growth of nuclei are left out, so a ratio of first steps' rates isn't a film's selectivity. This method's transition states missed our check against measurements: r²SCAN+rVV10 put 18 of 19, mostly of small molecules on silicon and metals, lower against the gas than experiments do, and was off by 0.38 eV on average (76% of their mean size, or 3.7 decades in a rate at 250 °C), and rev-vdW-DF2 by 0.30 eV (59%). A second check judged r²SCAN+rVV10's mean errors by pass marks that we fixed beforehand. Its measurements are mostly of small molecules, and its desorptions mostly of weakly bound ones, near 200 K. The 55 free-energy barriers to desorption from metals were 22% off, mostly too high, which passes, but is no better than guessing one value for all (rev-vdW-DF2 was 30% off, mostly too low, and misses). Without Au and Ag r²SCAN+rVV10's error is 32%, which would miss. The 31 on bare oxides and graphite were 18% off, which passes (rev-vdW-DF2 was 29% off, and misses). The 20 prefactors of desorption were 1.5 decades off, mostly too high, which only just passes, but is no better than guessing one value for all. The 16 free-energy barriers to a first reaction on metals were 26% off, mostly too low, which misses (rev-vdW-DF2 was 26% off, mostly too low, and misses). The 14 free-energy barriers to a layer's decomposition on metals were 51% off, mostly too high, which misses, and is no better than guessing one value for all (rev-vdW-DF2 was 50% off, and misses). The worst was four times too high, in a perfect layer that left its fragments no free site, and 3 more layers gave no value. The 10 chances that a precursor reacts at a collision were 4.2 decades off, too high in 8, which misses, and is no better than guessing one value for all (rev-vdW-DF2 was 4.0 decades off, too high in 8, and misses). About half of those references are our estimates from the dose that saturates a face, whereas the calculation is for its best site. The 12 chances that H₂ or CH₄ reacts at a collision with a metal were 1.6 decades off, too high in 12, which passes (rev-vdW-DF2 was 1.0 decades off, too high in 10, and passes). The 43 full layers' densities were 27% off, which misses. On metals the outcome was right for 42 of 43 molecules that react on heating, and 18 of 27 that leave whole, which misses. Another 5 of its slowest cases hadn't ended. No rate was checked for a precursor of Mo, Ru or Hf, on a native oxide, or for any precursor on a layer. The SiO₂ slab isn't in its lowest form. The values here count from the slab as it was prepared, unless they say otherwise.", "definitions": "Energies are electronic ones, in eV, with no zero-point term. A binding energy, a top and a reaction energy count from the surface and the molecule apart, and are negative where they lie lower. A reaction's top is its highest saddle, or what stands in for one, and its products may lie higher still. Its barrier is that top above the whole molecule's bound state, as it's given. No barrier was searched between that state and the gas or a path's start, so the desorption barrier is taken as the binding's size. A reaction's values are those of the site where its path was followed, and its product may lie lower at another. A table of the fastest reaction's rates takes each method's own fastest at each temperature. But on a layer each reaction's way in from the gas was followed too, and gives the top where it's the harder step. A layer's loss counts from the intact layer, with any co-reactant apart. It's that of one of the better-held molecules, so a weaker one may go sooner, and the last ones later. A method that has no value for it is given r²SCAN+rVV10's in the fates. Those and the uptakes are a freshly dosed layer's, before any co-reactant. A star marks what is bound to the surface, and ·H a molecule or ligand that has taken up a hydrogen.", "rates": {"about": "Rates are by transition-state theory, from each named method's energies on r²SCAN+rVV10's structures, with a value for each temperature. The spread is the range of the methods' logarithms. rev-vdW-DF2 and optB88-vdW are close kin, so their agreement shows little. Gases are ideal, with their translation, rigid rotation, symmetry number and spin. Calculated vibrations are r²SCAN+rVV10's harmonic ones, of the whole molecule and of the surface's light atoms that it engages. A small imaginary one counts as real, and any under 50 cm⁻¹ is raised to that. Estimated vibrations come from a rule of ours, which turns a gas's rigid motions into soft vibrations and is fitted to calculated ones, so their prefactors are only typical ones. On 919 calculated states, most of them outside that fit, it misses the free energy's thermal part by 12% on average (about 13-fold in a rate at 280 °C), and by far more with bulky ligands, so it's shifted to match a like calculated state where there is one. For a bulky precursor that is bonded or reacting on an insulator's layer, that shift instead comes from fits of ours to how tightly its structure is held, made on about 4,000 calculated states. With each face left out in turn, they miss those states' thermal part by 5% on average (about threefold in a rate at 250 °C). They're less sure in the most crowded states, and at a top that is no saddle. On a conductor's layer the same fits are used, and are less sure, since they were made on insulators. They're corrected there by half of their mean miss on the clean face, for that precursor or else for others. Every site is taken to cover 0.2 nm², to match the calculated one, to ignore its neighbours and to trap each molecule that strikes it while it's empty. Desorption follows from that by detailed balance. “At once” marks a constant over kT/h, about 10¹³ s⁻¹, where this theory fails and no spread is given. A reaction's rate is how fast an unreacted site is converted for good, if that were its only reaction. A product can fall back until its by-product leaves, or until a further step uses it up, which is assumed to take a second. Only the time that a site spends unreacted is counted, so a rate can exceed that step's. A layer's group that leaves as a molecule counts as lost only once it's in the gas. An H atom that splits off an arriving molecule on a metal is assumed not to return. The rate includes the wait for a molecule, so it can't exceed the collisions, and methods that all reach that limit may still differ on the barrier. Tunnelling, other conformers and a weakly bound molecule's free gliding are left out, so the spread isn't the whole error. These are single steps on an ideal face, and not rates of growth.", "celsius": [150, 250, 350], "pressures_Pa": {"precursor": 10, "inhibitor": 100, "co-reactant": 100}}, "surfaces": {"Mo(110)": {"is": "bare Mo(110)", "work_function_eV": {"r²SCAN+rVV10": 4.74}}, "SiO₂": {"is": "amorphous SiO₂ with 4.1 OH per nm²", "note": "This is one patch of 1.5 nm² of one glass, whose sites differ from each other and from other patches'. It has strained small rings, and hollows about 5 Å deep.", "slab's_band_edges_from_the_vacuum_eV": {"r²SCAN+rVV10": {"highest_filled": -8.15, "lowest_empty": -1.93}, "HSE06-D3(BJ)": {"highest_filled": -9.09, "lowest_empty": -1.75}}}}, "precursor_on_the_clean_surfaces": {"Mo(110)": {"doubts": ["Some of these results are doubtful; see the notes after them."], "whole_molecule": {"held_by": "9 bonds between its C and the face's Mo, 4 bonds between its Mo and the face's Mo and 5 bonds between its O and the face's Mo", "shortest_distances_Å": {"its C to the face's Mo": 2.02, "its Mo to the face's Mo": 2.69, "its O to the face's Mo": 2.12}, "its_most_stretched_bond": "Mo–C, by 22%", "bader_charge_of_the_bound_molecule_e": -3.18, "binding_energy_eV": {"r²SCAN+rVV10": -5.35, "rev-vdW-DF2": -4.77, "optB88-vdW": -4.51, "spread": "0.84 eV (16%)"}, "vibrations": "calculated", "desorption": {"log10_prefactor_per_second_at_250_C": 20.0, "log10_rate_constant_per_second": {"r²SCAN+rVV10": [-44.3, -32.0, -23.7], "rev-vdW-DF2": [-37.4, -26.4, -19.0], "optB88-vdW": [-34.3, -23.9, -16.9], "spread": [10.0, 8.1, 6.8]}}}, "fastest_reaction_by_r²SCAN+rVV10_at_250_C": {"equation": "Mo(CO)₆ → Mo(CO)₅* + CO*", "doubts": ["Some of these results are doubtful; see the notes after them."], "sort": "scission of its Mo–CO bond", "lengths_at_its_top_Å": {"Mo–C, parting": 2.7}, "bader_charge_of_the_gas's_atoms_at_its_end_e": -3.06, "reaction_energy_eV": {"r²SCAN+rVV10": -5.92, "rev-vdW-DF2": -5.3, "optB88-vdW": -5.03, "spread": "0.89 eV (15%)"}, "vibrations": "calculated", "log10_prefactor_per_second_at_250_C": 12.5, "notes_on_the_results": {"doubts": ["One of its bonds parts where no saddle was located, so its saddle is that of another stage.", "Its reaction energy is that of a lower form of the product, to which no way was calculated."]}}, "notes_on_the_results": {"doubts": ["The bound molecule has a bond far longer than in the gas (Mo–C, by 22%), so it's only loosely called whole."]}}, "SiO₂": {"whole_molecule": {"held_by": "2 hydrogen bonds between its O and the face's H", "shortest_distances_Å": {"its O to the face's H": 1.9}, "bader_charge_of_the_bound_molecule_e": 0.0, "binding_energy_eV": {"r²SCAN+rVV10": -0.76, "rev-vdW-DF2": -0.64, "optB88-vdW": -0.95, "HSE06-D3(BJ)": -0.89, "ωB97M-V": -0.78, "spread": "0.31 eV (41%)"}, "vibrations": "calculated", "desorption": {"log10_prefactor_per_second_at_250_C": 17.6, "log10_rate_constant_per_second": {"r²SCAN+rVV10": [9.9, 11.4, 12.3], "rev-vdW-DF2": [11.3, 12.5, "at once"], "optB88-vdW": [7.5, 9.5, 10.8], "HSE06-D3(BJ)": [8.3, 10.1, 11.3], "ωB97M-V": [9.6, 11.1, 12.2], "spread": [3.8, 3.0, null]}}}, "fastest_reaction_by_r²SCAN+rVV10_at_250_C": {"equation": "Mo(CO)₆ → Mo(CO)₅* + CO", "sort": "loss of its CO to the gas", "lengths_at_its_top_Å": {"Mo–C, parting": 3.02, "Mo–O, forming": 2.88}, "reaction_energy_with_the_by_product_in_the_gas_eV": {"r²SCAN+rVV10": 0.25, "rev-vdW-DF2": 0.41, "optB88-vdW": 0.06, "HSE06-D3(BJ)": 0.16, "ωB97M-V": 0.05, "spread": "0.36 eV (144%)"}, "desorption_barrier_of_the_by_product_eV": {"r²SCAN+rVV10": 0.11, "rev-vdW-DF2": 0.09, "optB88-vdW": 0.14, "HSE06-D3(BJ)": 0.12, "ωB97M-V": 0.11, "spread": "0.05 eV (45%)"}, "vibrations": "calculated", "log10_prefactor_per_second_at_250_C": 13.3}}}, "inhibitor_on_the_clean_surfaces": {"Mo(110)": {"whole_molecule": {"held_by": "6 bonds between its C and the face's Mo", "shortest_distances_Å": {"its C to the face's Mo": 2.14}, "its_most_stretched_bond": "C–C, by 18%", "bader_charge_of_the_bound_molecule_e": -1.24, "binding_energy_eV": {"r²SCAN+rVV10": -4.65, "rev-vdW-DF2": -4.26, "optB88-vdW": -4.13, "spread": "0.52 eV (11%)"}, "vibrations": "calculated", "desorption": {"log10_prefactor_per_second_at_250_C": 19.2, "log10_rate_constant_per_second": {"r²SCAN+rVV10": [-36.0, -25.5, -18.3], "rev-vdW-DF2": [-31.4, -21.7, -15.2], "optB88-vdW": [-29.9, -20.5, -14.2], "spread": [6.1, 5.0, 4.1]}}}, "fastest_reaction_by_r²SCAN+rVV10_at_250_C": {"equation": "BuCCH → C₆H₉* + H*, by C–H scission", "doubts": ["Some of these results are doubtful; see the notes after them."], "sort": "scission of its C–H bond", "lengths_at_its_top_Å": {"C–H, parting": 1.4}, "bader_charge_of_the_gas's_atoms_at_its_end_e": -1.86, "vibrations": "calculated", "log10_prefactor_per_second_at_250_C": 13.4, "notes_on_the_results": {"doubts": ["By r²SCAN+rVV10 at 250 °C its H could return within a second, so its rate holds only if that H is carried off."]}}}, "SiO₂": {"whole_molecule": {"held_by": "no bond or hydrogen bond, going by distances", "shortest_distances_Å": {"its C to the face's H": 2.22}, "bader_charge_of_the_bound_molecule_e": 0.07, "binding_energy_eV": {"r²SCAN+rVV10": -0.96, "rev-vdW-DF2": -0.89, "optB88-vdW": -1.14, "HSE06-D3(BJ)": -1.02, "ωB97M-V": -0.97, "spread": "0.25 eV (26%)"}, "vibrations": "calculated", "desorption": {"log10_prefactor_per_second_at_250_C": 17.2, "log10_rate_constant_per_second": {"r²SCAN+rVV10": [7.2, 9.1, 10.4], "rev-vdW-DF2": [8.0, 9.8, 11.0], "optB88-vdW": [5.0, 7.3, 8.9], "HSE06-D3(BJ)": [6.4, 8.5, 9.9], "ωB97M-V": [7.0, 9.0, 10.3], "spread": [3.0, 2.5, 2.1]}}}, "fastest_reaction_by_r²SCAN+rVV10_at_250_C": {"equation": "O–H* + BuCCH → O–(BuCCH·H)*", "doubts": ["Some of these results are doubtful; see the notes after them."], "sort": "addition of the face's O–H across its C≡C bond", "lengths_at_its_top_Å": {"O–H, parting": 1.58, "H–C, forming": 1.16, "C–O, forming": 2.35}, "bader_charge_of_the_gas's_atoms_at_its_end_e": 0.61, "vibrations": "calculated", "log10_prefactor_per_second_at_250_C": 11.5, "notes_on_the_results": {"doubts": ["Its reaction energy is that of a lower form of the product, to which no way was calculated."]}}, "other_reactions": [{"equation": "BuCCH → C₆H₉* + H*, by C–H scission, opening one of the face's Si–O bonds", "doubts": ["Some of these results are doubtful; see the notes after them."], "notes_on_the_results": {"doubts": ["A stretch of its way has no located saddle, and a higher one may lie there.", "Its reaction energy is that of a lower form of the product, to which no way was calculated."]}}, {"equation": "BuCCH → C₆H₁₀(HO)*, with what it took from the face in brackets", "doubts": ["Some of these results are doubtful; see the notes after them."], "notes_on_the_results": {"doubts": ["Its reaction energy is that of a lower form of the product, to which no way was calculated."]}}]}}, "inhibitor_layers": {"Mo(110)": {"form": "a layer of C₆H₉ from BuCCH, held by C–Mo bonds (BuCCH → C₆H₉* + ½ H₂)", "molecules_in_the_cell": 9, "molecules_per_nm2": 5.9, "height_Å": 7.6, "bonds_to_the_face": {"C–Mo": {"for_each_molecule": 5.7, "mean_Å": 2.21}}, "share_of_the_face_hidden_from_above": 0.99, "widest_opening_from_above_Å": 0.6, "widest_opening_with_one_missing_Å": 0.6, "energy_of_adding_the_first_eV": {"r²SCAN+rVV10": -3.98, "rev-vdW-DF2": -3.68, "optB88-vdW": -3.56, "spread": "0.42 eV (11%)"}, "loss_by_H₂": {"equation": "C₆H₉* + H₂ → BuCCH + H*", "doubts": ["Some of these results are doubtful; see the notes after them."], "note": "Its top isn't given, as no sound one was located.", "reaction_energy_with_the_by_product_in_the_gas_eV": {"r²SCAN+rVV10": 2.37, "rev-vdW-DF2": 2.15, "optB88-vdW": 2.24, "spread": "0.22 eV (9%)"}, "vibrations": "calculated", "log10_rate_per_molecule_per_second": {"r²SCAN+rVV10": [-22.7, -14.6, -9.7], "rev-vdW-DF2": [-18.9, -11.7, -7.8], "optB88-vdW": [-19.3, -12.2, -8.5], "spread": [3.8, 2.9, 1.9]}, "notes_on_the_results": {"doubts": ["One of its bonds parts where no saddle was located, so its saddle is that of another stage.", "This is of H₂'s binding. No bound state of the whole molecule was found.", "The layer is crowded, in that its weakest molecule gains 1.8 eV less than a lone one in r²SCAN+rVV10. Any one molecule's loss can relieve that, so a fast loss may only thin the layer."]}}}, "SiO₂": {"form": "a layer of C₆H₁₁ from BuCCH, held by C–O bonds, in place of some of the face's H (BuCCH + H* → C₆H₁₁*)", "molecules_in_the_cell": 5, "molecules_per_nm2": 3.4, "height_Å": 4.6, "bonds_to_the_face": {"C–O": {"for_each_molecule": 1.0, "mean_Å": 1.38}}, "share_of_the_face_hidden_from_above": 0.9, "widest_opening_from_above_Å": 2.2, "widest_opening_with_one_missing_Å": 3.0, "face's_protons_left_in_the_cell": {"O–H": 1}, "energy_of_adding_the_first_eV": {"r²SCAN+rVV10": -1.94, "rev-vdW-DF2": -1.84, "optB88-vdW": -2.04, "HSE06-D3(BJ)": -2.02, "ωB97M-V": -1.85, "spread": "0.20 eV (10%)"}, "notes_on_the_results": {"doubts": ["By r²SCAN+rVV10 this form wouldn't be taken up in 100 s at 100 Pa and then stay for a second, between 100 and 300 °C, so the layer may not form."]}}}, "precursor_on_a_full_layer": {"Mo(110)": {"cell": "1.54 nm², with 223 atoms in the slab and its layer, 2×2 k-points and a cutoff of 540 eV", "not_searched": ["No attack on the inhibitor was searched, since none of the usual sorts suits it and this precursor."], "whole_molecule": {"held_by": "no bond or hydrogen bond, going by distances", "shortest_distances_Å": {"its O to an inhibitor's H": 2.66}, "height_of_its_Mo_above_the_undisturbed_layer's_highest_heavy_atom_Å": 3.6, "bader_charge_of_the_bound_molecule_e": -0.02, "binding_energy_eV": {"r²SCAN+rVV10": -0.35, "rev-vdW-DF2": -0.27, "optB88-vdW": -0.45, "spread": "0.18 eV (51%)"}, "vibrations": "estimated", "desorption": {"log10_rate_constant_per_second": {"r²SCAN+rVV10": ["at once", "at once", "at once"], "rev-vdW-DF2": ["at once", "at once", "at once"], "optB88-vdW": [12.3, "at once", "at once"]}}}}, "SiO₂": "It wasn't calculated, since this layer isn't shown to stay at any of these temperatures, by any of the methods."}, "precursor_on_a_layer_with_one_molecule_missing": {"Mo(110)": {"cell": "1.54 nm², with 208 atoms in the slab and its layer, 2×2 k-points and a cutoff of 540 eV", "whole_molecule": {"held_by": "no bond or hydrogen bond, going by distances", "shortest_distances_Å": {"its O to an inhibitor's H": 2.41}, "height_of_its_Mo_above_the_undisturbed_layer's_highest_heavy_atom_Å": 2.1, "bader_charge_of_the_bound_molecule_e": -0.03, "binding_energy_eV": {"r²SCAN+rVV10": -0.45, "rev-vdW-DF2": -0.34, "optB88-vdW": -0.6, "spread": "0.26 eV (58%)"}, "vibrations": "estimated", "desorption": {"log10_rate_constant_per_second": {"r²SCAN+rVV10": [12.4, "at once", "at once"], "rev-vdW-DF2": ["at once", "at once", "at once"], "optB88-vdW": [10.5, 11.7, 12.4]}}}, "reactions": "No attack on the inhibitor was searched, since none of the usual sorts suits it and this precursor. The products of scission of its Mo–CO bond didn't keep their bonds as DFT relaxed them."}, "SiO₂": "It wasn't calculated, since this layer isn't shown to stay at any of these temperatures, by any of the methods."}, "comparison": {"about": "These are calculated steps on ideal slabs, and no forecast of whether or where a film grows, even where the methods agree. A rule that we built on such steps called 22 of 50 published cases of selective deposition rightly (44%), where always saying “no selectivity” gets 25. What follows comes from the same states as the rates above. The precursor's uptake is how often an empty site gains it for at least a second. Where the bound molecule stays that long, every collision is assumed to count, less any that a calculated saddle before that state turns back. Otherwise it's the collisions times the chance of its likeliest reaction that leaves its central atom there. It has a range where a product can fall back or carry that atom off, or where the whole molecule, if it ignored its neighbours, would fill most sites but leaves within a second, as the further step that uses that state up takes a second or no time. Where r²SCAN+rVV10 has a by-product leave within that second, its calculated exit is the further step, and gives no range. By our own criterion the inhibitor stays where a lone molecule takes the layer's form within 100 s at 100 Pa, and then can't return to the gas within a second. A form that loses an H to a metal, or an acidic one to a bare metallic nitride's N or a metal's adsorbed O (whose hop to the metal is assumed), stays instead unless it's over 0.2 eV uphill in free energy, with that H adsorbed or gone as H₂ at 0.1 Pa, and always where we lack the H's energy. The layer is then taken to be complete, unless heat removes one of its molecules, or takes one over the top of a scission on a metal (other than a β hydrogen's), within a second, which may only thin it, and the precursor then has no rate. Nor has it where a form that wouldn't last crosses such a top, or loses one of two fragments other than H, sooner than it returns to the gas. Otherwise, where no form stays the surface is taken to be clean, though a few molecules may still break there, and where only another form does, whose layer wasn't calculated, the precursor has no rate. A layer is full by our own cut-off on what a further molecule gains, and a missing molecule's site is as it was before the inhibitor came. Further bonds, cross-links and reactions of a molecule's leftover ligands are left out, and only a few sorts of loss were searched. A form that has given off a by-product is assumed not to return, though on a hydroxylated oxide it might, by taking a neighbouring OH's proton.", "the_inhibitor's_fate": {"Mo(110)": {"note": "These leave out its decomposition, which has no calculated rate.", "r²SCAN+rVV10": ["stays unless it decomposes", "stays unless it decomposes", "stays unless it decomposes"], "rev-vdW-DF2": ["stays unless it decomposes", "stays unless it decomposes", "stays unless it decomposes"], "optB88-vdW": ["stays unless it decomposes", "stays unless it decomposes", "stays unless it decomposes"]}, "SiO₂": {"r²SCAN+rVV10": ["reacts too slowly to stay", "reacts too slowly to stay", "reacts too slowly to stay"], "rev-vdW-DF2": ["reacts too slowly to stay", "reacts too slowly to stay", "reacts too slowly to stay"], "optB88-vdW": ["reacts too slowly to stay", "reacts too slowly to stay", "reacts too slowly to stay"], "HSE06-D3(BJ)": ["reacts too slowly to stay", "reacts too slowly to stay", "reacts too slowly to stay"], "ωB97M-V": ["reacts too slowly to stay", "reacts too slowly to stay", "reacts too slowly to stay"]}}, "log10_of_the_precursor's_uptake_on_Mo(110)_over_that_on_SiO₂": {"without the inhibitor": {"r²SCAN+rVV10": [9.9, 8.8, 8.1], "rev-vdW-DF2": [11.6, 10.3, 9.3], "optB88-vdW": [7.1, 6.6, 6.2], "spread": [4.5, 3.7, 3.1]}}, "at_250_C": {"the inhibitor": "By r²SCAN+rVV10, on Mo(110) the inhibitor stays unless it decomposes, and on SiO₂ it reacts too slowly to stay. On Mo(110) no rate is given for the layer's loss by heat. The film's own surface is like Mo(110), so in this model further doses of the inhibitor would fare on the film as they do there.", "without the inhibitor": "By r²SCAN+rVV10, on Mo(110) the precursor binds by 5.4 eV and stays, and is assumed to be taken up at every collision, which is an upper limit, as any barrier on its way in is left out. On Mo(110) its bound state already has a bond far longer than in the gas, and so is partly reacted. On SiO₂ the precursor is taken up by reacting (Mo(CO)₆ → Mo(CO)₅* + CO), at about 10^-5 s⁻¹. Its calculated uptake is at least tenfold faster on Mo(110) by all 3 methods."}}, "run_times": {"about": "Measured hours of all the calculations that this pair draws on, most of which other records share. A card is a GPU.", "programs": ["dft", "dft", "PET-MAD-S 1.6.0", "simple-dftd3 1.7"], "r²SCAN+rVV10": {"core_hours": 1457.84}, "rev-vdW-DF2": {"core_hours": 200.43}, "optB88-vdW": {"core_hours": 157.38}, "HSE06-D3(BJ)": {"core_hours": 14.7, "card_hours": 0.05}, "ωB97M-V": {"core_hours": 41.94, "card_hours": 0.12}, "searches, and other runs": {"core_hours": 478.46, "card_hours": 0.24}}}